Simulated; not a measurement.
{"material": "amorphous Y₀.₉Ba₀.₁O₀.₈₈N₀.₃₈ on 4H-SiC", "family": "amorphous insulators on GaN and silicon carbide", "design": {"channel": "4H-SiC", "host": "Y", "guest": "Ba", "share": 0.1, "nitrogen": 0.3}, "what": "one periodic stack of amorphous Y₀.₉Ba₀.₁O₀.₈₈N₀.₃₈ and 4H-SiC(0001), with two interfaces", "formula": "Ba4Y36C120H24N18O43Si120", "method": "Quenched from the melt with the learned potential PET-MAD, and partly relaxed in r²SCAN with the channel's inner planes held. The barriers use this stack's line-up, HSE06 edges for the channel, and dielectric-dependent PBE0 edges for the vibrating glass. The channel is two mirrored halves, whose backs are capped with hydrogen and face each other across a gap.", "check_against_measurements": {"summary": "Barriers for holes were compared with 18 photoemission values from three groups, mostly of simple oxides on GaN. A change of insulator within one group's values was 0.63 eV off, against 1.03 eV for predicting no change, but among the metal oxides alone it was hardly better than predicting no change. Barriers for electrons failed the same check (1.6 eV off, no better than no change), and oxynitrides, the interface's own dipole and the other properties are unchecked.", "properties": {"barrier for holes": {"bar": "missed, with an error in a change of 0.63 eV, where 0.5 was allowed and predicting no change gives 1.03", "least_change_taken_as_resolved": "0.65 eV"}}, "failed": {"barrier for electrons": "an error in a change of 1.63 eV, against a bar of 0.50 and 1.60 for predicting no change"}}, "known_limit": "Against 12 measured cases on GaN and SiC, ten of this method's conduction edges were within about 0.8 eV, as often high as low. MgO's was about 3 eV too low, and that of an oxide of Al and Ti 1.5 eV too high. So a change in the barrier for electrons between insulators was no better than predicting none.", "caveats": ["By our own rule, a cell is partly crystallised if its cations' strongest Bragg peak is over half a perfect crystal's. Glassy ones have 0.15 to 0.4 of it, and some lie between.", "The hybrid's gaps of these glasses can miss those of real films by about 2 eV either way. Silica's is 9.9 eV against a measured 8.9 (Afanas'ev and Stesmans, 2000), and MgO's barriers on GaN are 2.3 eV for holes and 0.1 for electrons, against a measured 1.2 and 2.8 (Supardan and colleagues, 2019)."], "quench_ps": 13.8, "partly_crystallised": false, "strongest_bragg_peak_of_the_cations": 0.394, "barriers_ev": {"electrons": 0.279, "holes": -0.14}, "r2scan_gap_at_one_k_point_ev": 0.116, "largest_force_left_ev_angstrom": 0.346, "structure_from_learned_potential": {"lattice_angstrom": [[9.228, 5.328, 0.0], [-9.228, 5.328, 0.0], [0.0, 0.0, 47.831]], "sites_fractional": [["Si", 0.0023, 0.5004, 0.5767], ["Si", 0.1651, 0.8349, 0.5732], ["Si", 0.0013, 0.0014, 0.574], ["Si", 0.1709, 0.3351, 0.5751], ["Si", 0.3363, 0.675, 0.5726], ["Si", 0.333, 0.1682, 0.5625], ["Si", 0.4993, 0.5031, 0.5735], ["Si", 0.6677, 0.8366, 0.5755], ["Si", 0.504, 0.0095, 0.573], ["Si", 0.6694, 0.3399, 0.5731], ["Si", 0.8328, 0.669, 0.5743], ["Si", 0.8358, 0.1688, 0.5734], ["C", 0.1669, 0.6698, 0.5605], ["C", 0.3338, 1.0, 0.559], ["C", 0.1649, 0.167, 0.5591], ["C", 0.3345, 0.5043, 0.5604], ["C", 0.5045, 0.8417, 0.5604], ["C", 0.5012, 0.3374, 0.5592], ["C", 0.666, 0.6689, 0.5608], ["C", 0.8349, 0.0008, 0.5608], ["C", 0.6699, 0.1728, 0.5601], ["C", 0.8355, 0.5039, 0.5608], ["C", 0.9996, 0.8352, 0.5604], ["C", 0.0033, 0.3343, 0.5608], ["Si", 0.1657, 0.6664, 0.5209], ["Si", 0.3332, 0.9984, 0.5192], ["Si", 0.1647, 0.1666, 0.5194], ["Si", 0.3331, 0.5011, 0.5208], ["Si", 0.5015, 0.835, 0.5207], ["Si", 0.5014, 0.3354, 0.5193], ["Si", 0.6664, 0.6675, 0.521], ["Si", 0.8333, 0.9996, 0.521], ["Si", 0.6681, 0.1679, 0.5205], ["Si", 0.8345, 0.5008, 0.5211], ["Si", 0.9991, 0.8329, 0.5207], ["Si", 0.0008, 0.3341, 0.5213], ["C", 0.1667, 0.5, 0.5073], ["C", 0.3333, 0.8333, 0.5073], ["C", 0.1667, 1.0, 0.5073], ["C", 0.3333, 0.3333, 0.5073], ["C", 0.5, 0.6667, 0.5073], ["C", 0.5, 0.1667, 0.5073], ["C", 0.6667, 0.5, 0.5073], ["C", 0.8333, 0.8333, 0.5073], ["C", 0.6667, 1.0, 0.5073], ["C", 0.8333, 0.3333, 0.5073], ["C", 0.0, 0.6667, 0.5073], ["C", 0.0, 0.1667, 0.5073], ["Si", 0.1667, 0.5, 0.4677], ["Si", 0.3333, 0.8333, 0.4677], ["Si", 0.1667, 1.0, 0.4677], ["Si", 0.3333, 0.3333, 0.4677], ["Si", 0.5, 0.6667, 0.4677], ["Si", 0.5, 0.1667, 0.4677], ["Si", 0.6667, 0.5, 0.4677], ["Si", 0.8333, 0.8333, 0.4677], ["Si", 0.6667, 1.0, 0.4677], ["Si", 0.8333, 0.3333, 0.4677], ["Si", 0.0, 0.6667, 0.4677], ["Si", 0.0, 0.1667, 0.4677], ["C", 0.1667, 0.6667, 0.4545], ["C", 0.3333, 0.0, 0.4545], ["C", 0.1667, 0.1667, 0.4545], ["C", 0.3333, 0.5, 0.4545], ["C", 0.5, 0.8333, 0.4545], ["C", 0.5, 0.3333, 0.4545], ["C", 0.6667, 0.6667, 0.4545], ["C", 0.8333, 0.0, 0.4545], ["C", 0.6667, 0.1667, 0.4545], ["C", 0.8333, 0.5, 0.4545], ["C", 0.0, 0.8333, 0.4545], ["C", 0.0, 0.3333, 0.4545], ["Si", 0.1667, 0.6667, 0.415], ["Si", 0.3333, 0.0, 0.415], ["Si", 0.1667, 0.1667, 0.415], ["Si", 0.3333, 0.5, 0.415], ["Si", 0.5, 0.8333, 0.415], ["Si", 0.5, 0.3333, 0.415], ["Si", 0.6667, 0.6667, 0.415], ["Si", 0.8333, 0.0, 0.415], ["Si", 0.6667, 0.1667, 0.415], ["Si", 0.8333, 0.5, 0.415], ["Si", 0.0, 0.8333, 0.415], ["Si", 0.0, 0.3333, 0.415], ["C", 1.0, 0.5, 0.402], ["C", 0.1667, 0.8333, 0.402], ["C", 0.0, 0.0, 0.402], ["C", 0.1667, 0.3333, 0.402], ["C", 0.3333, 0.6667, 0.402], ["C", 0.3333, 0.1667, 0.402], ["C", 0.5, 0.5, 0.402], ["C", 0.6667, 0.8333, 0.402], ["C", 0.5, 1.0, 0.402], ["C", 0.6667, 0.3333, 0.402], ["C", 0.8333, 0.6667, 0.402], ["C", 0.8333, 0.1667, 0.402], ["Si", 1.0, 0.5, 0.3624], ["Si", 0.1667, 0.8333, 0.3624], ["Si", 0.0, 0.0, 0.3624], ["Si", 0.1667, 0.3333, 0.3624], ["Si", 0.3333, 0.6667, 0.3624], ["Si", 0.3333, 0.1667, 0.3624], ["Si", 0.5, 0.5, 0.3624], ["Si", 0.6667, 0.8333, 0.3624], ["Si", 0.5, 1.0, 0.3624], ["Si", 0.6667, 0.3333, 0.3624], ["Si", 0.8333, 0.6667, 0.3624], ["Si", 0.8333, 0.1667, 0.3624], ["C", 0.1667, 0.6667, 0.3492], ["C", 0.3333, 0.0, 0.3492], ["C", 0.1667, 0.1667, 0.3492], ["C", 0.3333, 0.5, 0.3492], ["C", 0.5, 0.8333, 0.3492], ["C", 0.5, 0.3333, 0.3492], ["C", 0.6667, 0.6667, 0.3492], ["C", 0.8333, 0.0, 0.3492], ["C", 0.6667, 0.1667, 0.3492], ["C", 0.8333, 0.5, 0.3492], ["C", 0.0, 0.8333, 0.3492], ["C", 0.0, 0.3333, 0.3492], ["H", 0.1667, 0.6667, 0.3268], ["H", 0.3333, 0.0, 0.3268], ["H", 0.1667, 0.1667, 0.3268], ["H", 0.3333, 0.5, 0.3268], ["H", 0.5, 0.8333, 0.3268], ["H", 0.5, 0.3333, 0.3268], ["H", 0.6667, 0.6667, 0.3268], ["H", 0.8333, 0.0, 0.3268], ["H", 0.6667, 0.1667, 0.3268], ["H", 0.8333, 0.5, 0.3268], ["H", 0.0, 0.8333, 0.3268], ["H", 0.0, 0.3333, 0.3268], ["Si", 0.0029, 0.5051, 0.0081], ["Si", 0.17, 0.8373, 0.0007], ["Si", 0.9952, 0.0087, 0.0003], ["Si", 0.1681, 0.3336, 0.0056], ["Si", 0.3328, 0.661, 0.9993], ["Si", 0.3278, 0.1732, 0.9965], ["Si", 0.5071, 0.5024, 0.9964], ["Si", 0.6685, 0.8343, 0.9995], ["Si", 0.5004, 0.0027, 0.999], ["Si", 0.6636, 0.3307, 0.9992], ["Si", 0.839, 0.6796, 0.9947], ["Si", 0.8367, 0.1763, 0.001], ["C", 0.1709, 0.67, 0.0142], ["C", 0.3354, 0.0064, 0.0122], ["C", 0.1646, 0.1665, 0.0147], ["C", 0.3386, 0.5004, 0.0134], ["C", 0.4978, 0.8324, 0.0121], ["C", 0.4997, 0.3346, 0.012], ["C", 0.6704, 0.6684, 0.0119], ["C", 0.8298, 0.0049, 0.014], ["C", 0.6663, 0.168, 0.0136], ["C", 0.8341, 0.504, 0.0112], ["C", 0.0018, 0.8397, 0.0121], ["C", 0.003, 0.3385, 0.0152], ["Si", 0.1684, 0.6681, 0.0537], ["Si", 0.3341, 0.0024, 0.0518], ["Si", 0.167, 0.1661, 0.0533], ["Si", 0.3354, 0.5002, 0.0528], ["Si", 0.4998, 0.8332, 0.0519], ["Si", 0.4993, 0.3331, 0.0515], ["Si", 0.6677, 0.6667, 0.0515], ["Si", 0.8321, 0.0001, 0.0527], ["Si", 0.6655, 0.166, 0.0526], ["Si", 0.8323, 0.5012, 0.0525], ["Si", 0.9995, 0.8345, 0.0518], ["Si", 0.0004, 0.3332, 0.0545], ["C", 0.1667, 0.5, 0.0657], ["C", 0.3333, 0.8333, 0.0657], ["C", 0.1667, 1.0, 0.0657], ["C", 0.3333, 0.3333, 0.0657], ["C", 0.5, 0.6667, 0.0657], ["C", 0.5, 0.1667, 0.0657], ["C", 0.6667, 0.5, 0.0657], ["C", 0.8333, 0.8333, 0.0657], ["C", 0.6667, 1.0, 0.0657], ["C", 0.8333, 0.3333, 0.0657], ["C", 0.0, 0.6667, 0.0657], ["C", 0.0, 0.1667, 0.0657], ["Si", 0.1667, 0.5, 0.1053], ["Si", 0.3333, 0.8333, 0.1053], ["Si", 0.1667, 1.0, 0.1053], ["Si", 0.3333, 0.3333, 0.1053], ["Si", 0.5, 0.6667, 0.1053], ["Si", 0.5, 0.1667, 0.1053], ["Si", 0.6667, 0.5, 0.1053], ["Si", 0.8333, 0.8333, 0.1053], ["Si", 0.6667, 1.0, 0.1053], ["Si", 0.8333, 0.3333, 0.1053], ["Si", 0.0, 0.6667, 0.1053], ["Si", 0.0, 0.1667, 0.1053], ["C", 0.1667, 0.6667, 0.1185], ["C", 0.3333, 0.0, 0.1185], ["C", 0.1667, 0.1667, 0.1185], ["C", 0.3333, 0.5, 0.1185], ["C", 0.5, 0.8333, 0.1185], ["C", 0.5, 0.3333, 0.1185], ["C", 0.6667, 0.6667, 0.1185], ["C", 0.8333, 0.0, 0.1185], ["C", 0.6667, 0.1667, 0.1185], ["C", 0.8333, 0.5, 0.1185], ["C", 0.0, 0.8333, 0.1185], ["C", 0.0, 0.3333, 0.1185], ["Si", 0.1667, 0.6667, 0.1579], ["Si", 0.3333, 0.0, 0.1579], ["Si", 0.1667, 0.1667, 0.1579], ["Si", 0.3333, 0.5, 0.1579], ["Si", 0.5, 0.8333, 0.1579], ["Si", 0.5, 0.3333, 0.1579], ["Si", 0.6667, 0.6667, 0.1579], ["Si", 0.8333, 0.0, 0.1579], ["Si", 0.6667, 0.1667, 0.1579], ["Si", 0.8333, 0.5, 0.1579], ["Si", 0.0, 0.8333, 0.1579], ["Si", 0.0, 0.3333, 0.1579], ["C", 1.0, 0.5, 0.171], ["C", 0.1667, 0.8333, 0.171], ["C", 0.0, 0.0, 0.171], ["C", 0.1667, 0.3333, 0.171], ["C", 0.3333, 0.6667, 0.171], ["C", 0.3333, 0.1667, 0.171], ["C", 0.5, 0.5, 0.171], ["C", 0.6667, 0.8333, 0.171], ["C", 0.5, 1.0, 0.171], ["C", 0.6667, 0.3333, 0.171], ["C", 0.8333, 0.6667, 0.171], ["C", 0.8333, 0.1667, 0.171], ["Si", 1.0, 0.5, 0.2106], ["Si", 0.1667, 0.8333, 0.2106], ["Si", 0.0, 0.0, 0.2106], ["Si", 0.1667, 0.3333, 0.2106], ["Si", 0.3333, 0.6667, 0.2106], ["Si", 0.3333, 0.1667, 0.2106], ["Si", 0.5, 0.5, 0.2106], ["Si", 0.6667, 0.8333, 0.2106], ["Si", 0.5, 1.0, 0.2106], ["Si", 0.6667, 0.3333, 0.2106], ["Si", 0.8333, 0.6667, 0.2106], ["Si", 0.8333, 0.1667, 0.2106], ["C", 0.1667, 0.6667, 0.2237], ["C", 0.3333, 0.0, 0.2237], ["C", 0.1667, 0.1667, 0.2237], ["C", 0.3333, 0.5, 0.2237], ["C", 0.5, 0.8333, 0.2237], ["C", 0.5, 0.3333, 0.2237], ["C", 0.6667, 0.6667, 0.2237], ["C", 0.8333, 0.0, 0.2237], ["C", 0.6667, 0.1667, 0.2237], ["C", 0.8333, 0.5, 0.2237], ["C", 0.0, 0.8333, 0.2237], ["C", 0.0, 0.3333, 0.2237], ["H", 0.1667, 0.6667, 0.2461], ["H", 0.3333, 0.0, 0.2461], ["H", 0.1667, 0.1667, 0.2461], ["H", 0.3333, 0.5, 0.2461], ["H", 0.5, 0.8333, 0.2461], ["H", 0.5, 0.3333, 0.2461], ["H", 0.6667, 0.6667, 0.2461], ["H", 0.8333, 0.0, 0.2461], ["H", 0.6667, 0.1667, 0.2461], ["H", 0.8333, 0.5, 0.2461], ["H", 0.0, 0.8333, 0.2461], ["H", 0.0, 0.3333, 0.2461], ["N", 0.3337, 0.2409, 0.7672], ["N", 0.3885, 0.5766, 0.7429], ["Y", 0.903, 0.9568, 0.713], ["Y", 0.3429, 0.8546, 0.6357], ["O", 0.2612, 0.6579, 0.6591], ["Y", 0.7909, 0.9402, 0.811], ["O", 0.7241, 0.4392, 0.9129], ["O", 0.9232, 0.4898, 0.7667], ["N", 0.2255, 0.8045, 0.7703], ["N", 0.3207, 0.8203, 0.8742], ["O", 0.2028, 0.9123, 0.6628], ["Y", 0.3769, 0.0555, 0.7625], ["O", 0.7738, 0.2608, 0.7178], ["O", 0.8248, 0.1571, 0.6077], ["Y", 0.5768, 0.0538, 0.706], ["O", 0.8597, 0.2135, 0.9682], ["O", 0.6671, 0.8372, 0.6096], ["N", 0.5318, 0.6152, 0.6652], ["O", 0.8308, 0.6779, 0.6085], ["N", 0.4509, 0.2154, 0.8838], ["Y", 0.36, 0.6253, 0.6976], ["Y", 0.6407, 0.6621, 0.931], ["O", 0.3101, 0.6306, 0.9661], ["Y", 0.0027, 0.1885, 0.6358], ["Y", 0.5554, 0.6555, 0.8463], ["O", 0.5891, 0.062, 0.7601], ["N", 0.9615, 0.4185, 0.8607], ["O", 0.4906, 0.4523, 0.8284], ["Y", 0.7339, 0.3223, 0.8779], ["O", 0.8983, 0.173, 0.799], ["Y", 0.2705, 0.3927, 0.9475], ["N", 0.3017, 0.1847, 0.9618], ["O", 0.4964, 0.4891, 0.6078], ["O", 0.102, 0.6074, 0.9241], ["O", 0.6488, 0.3413, 0.6071], ["Y", 0.6674, 0.8491, 0.654], ["Y", 0.1622, 0.5663, 0.7553], ["O", 0.3501, 0.693, 0.6065], ["O", 0.6789, 0.8386, 0.9658], ["Y", 0.5704, 0.9321, 0.8805], ["Y", 0.9429, 0.0901, 0.8801], ["O", 0.2941, 0.5375, 0.8473], ["Y", 0.1636, 0.5506, 0.8843], ["Ba", 0.3545, 0.2963, 0.7093], ["O", 0.1833, 0.3446, 0.6716], ["N", 0.5662, 0.7566, 0.7992], ["Y", 0.0203, 0.5299, 0.654], ["Y", 0.4153, 0.4712, 0.7846], ["Y", 0.0967, 0.9484, 0.9426], ["Y", 0.261, 0.995, 0.8804], ["Y", 0.5316, 0.8124, 0.7535], ["Y", 0.0986, 0.1656, 0.7752], ["Y", 0.663, 0.5195, 0.6403], ["Y", 0.8833, 0.5074, 0.9436], ["Y", 0.7087, 0.0336, 0.9428], ["O", 0.1156, 0.2037, 0.8501], ["Y", 0.82, 0.2418, 0.7616], ["N", 0.1899, 0.3165, 0.6097], ["Y", 0.6848, 0.2025, 0.6363], ["N", 0.0961, 0.5552, 0.7098], ["O", 0.1854, 0.4175, 0.7882], ["N", 0.4979, 0.5013, 0.961], ["O", 0.0519, 0.9849, 0.8997], ["O", 0.3962, 0.8276, 0.7157], ["O", 0.176, 0.8591, 0.6074], ["N", 0.8522, 0.6872, 0.9593], ["O", 0.5751, 0.3053, 0.6619], ["O", 0.5643, 0.9858, 0.661], ["Ba", 0.3446, 0.1832, 0.6274], ["O", 0.6705, 0.3287, 0.9656], ["O", 0.6815, 0.9058, 0.7158], ["O", 0.5322, 0.5694, 0.889], ["O", 0.9877, 0.0304, 0.9672], ["O", 0.3762, 0.0694, 0.7179], ["O", 0.0157, 0.0106, 0.6085], ["O", 0.5093, 0.0065, 0.9645], ["O", 0.8861, 0.2833, 0.6613], ["O", 0.8821, 0.6288, 0.6629], ["Y", 0.3199, 0.7961, 0.9348], ["O", 0.4961, 0.0324, 0.607], ["Y", 0.3319, 0.5193, 0.6338], ["Y", 0.1914, 0.8318, 0.7068], ["N", 0.0047, 0.4968, 0.6114], ["O", 0.9736, 0.9313, 0.7909], ["N", 0.7444, 0.1361, 0.9001], ["Y", 0.9985, 0.7571, 0.771], ["Ba", 0.814, 0.5202, 0.7132], ["Ba", 0.3146, 0.7545, 0.8203], ["O", 0.2131, 0.3785, 0.9046], ["O", 0.9073, 0.9657, 0.665], ["O", 0.3087, 0.9896, 0.923], ["N", 0.7441, 0.9084, 0.8566], ["Y", 0.356, 0.3567, 0.8696], ["N", 0.9935, 0.1736, 0.7363], ["Y", 0.0018, 0.3174, 0.7013], ["N", 0.9872, 0.8118, 0.7279], ["Y", 0.0645, 0.3516, 0.8286], ["Y", 0.4903, 0.2232, 0.9323], ["Y", 0.9976, 0.8379, 0.6383], ["O", 0.5416, 0.8272, 0.9197], ["O", 0.1765, 0.823, 0.9674]]}, "structure_after_r2scan": {"lattice_angstrom": [[9.228, 5.328, 0.0], [-9.228, 5.328, 0.0], [0.0, 0.0, 47.831]], "sites_fractional": [["Si", 0.0028, 0.4992, 0.5766], ["Si", 0.1656, 0.8322, 0.573], ["Si", 0.0012, 0.9967, 0.5739], ["Si", 0.1686, 0.3314, 0.5744], ["Si", 0.336, 0.6713, 0.5725], ["Si", 0.3331, 0.1662, 0.5617], ["Si", 0.4988, 0.499, 0.5732], ["Si", 0.6672, 0.8336, 0.5756], ["Si", 0.5037, 0.0052, 0.5731], ["Si", 0.6695, 0.3346, 0.573], ["Si", 0.8309, 0.6645, 0.5741], ["Si", 0.8357, 0.1659, 0.5733], ["C", 0.1675, 0.6677, 0.5603], ["C", 0.3341, 0.9987, 0.559], ["C", 0.1651, 0.164, 0.5589], ["C", 0.3339, 0.5011, 0.5602], ["C", 0.5037, 0.8381, 0.5603], ["C", 0.5017, 0.3341, 0.559], ["C", 0.6654, 0.6662, 0.5607], ["C", 0.8351, 0.9983, 0.5608], ["C", 0.6694, 0.1685, 0.5599], ["C", 0.8348, 0.5005, 0.5608], ["C", 0.999, 0.8311, 0.5603], ["C", 0.002, 0.3325, 0.5607], ["Si", 0.1657, 0.6659, 0.521], ["Si", 0.3332, 0.9981, 0.5191], ["Si", 0.1646, 0.166, 0.5192], ["Si", 0.333, 0.5008, 0.5208], ["Si", 0.5016, 0.8345, 0.5209], ["Si", 0.5016, 0.3349, 0.5191], ["Si", 0.6662, 0.6672, 0.5211], ["Si", 0.8333, 0.9989, 0.5211], ["Si", 0.6682, 0.1671, 0.5206], ["Si", 0.8345, 0.5, 0.5212], ["Si", 0.9988, 0.8319, 0.5208], ["Si", 0.0006, 0.334, 0.5213], ["C", 0.1667, 0.5, 0.5073], ["C", 0.3333, 0.8333, 0.5073], ["C", 0.1667, 1.0, 0.5073], ["C", 0.3333, 0.3333, 0.5073], ["C", 0.5, 0.6667, 0.5073], ["C", 0.5, 0.1667, 0.5073], ["C", 0.6667, 0.5, 0.5073], ["C", 0.8333, 0.8333, 0.5073], ["C", 0.6667, 1.0, 0.5073], ["C", 0.8333, 0.3333, 0.5073], ["C", 0.0, 0.6667, 0.5073], ["C", 0.0, 0.1667, 0.5073], ["Si", 0.1667, 0.5, 0.4677], ["Si", 0.3333, 0.8333, 0.4677], ["Si", 0.1667, 1.0, 0.4677], ["Si", 0.3333, 0.3333, 0.4677], ["Si", 0.5, 0.6667, 0.4677], ["Si", 0.5, 0.1667, 0.4677], ["Si", 0.6667, 0.5, 0.4677], ["Si", 0.8333, 0.8333, 0.4677], ["Si", 0.6667, 1.0, 0.4677], ["Si", 0.8333, 0.3333, 0.4677], ["Si", 0.0, 0.6667, 0.4677], ["Si", 0.0, 0.1667, 0.4677], ["C", 0.1667, 0.6667, 0.4545], ["C", 0.3333, 0.0, 0.4545], ["C", 0.1667, 0.1667, 0.4545], ["C", 0.3333, 0.5, 0.4545], ["C", 0.5, 0.8333, 0.4545], ["C", 0.5, 0.3333, 0.4545], ["C", 0.6667, 0.6667, 0.4545], ["C", 0.8333, 0.0, 0.4545], ["C", 0.6667, 0.1667, 0.4545], ["C", 0.8333, 0.5, 0.4545], ["C", 0.0, 0.8333, 0.4545], ["C", 0.0, 0.3333, 0.4545], ["Si", 0.1667, 0.6667, 0.415], ["Si", 0.3333, 0.0, 0.415], ["Si", 0.1667, 0.1667, 0.415], ["Si", 0.3333, 0.5, 0.415], ["Si", 0.5, 0.8333, 0.415], ["Si", 0.5, 0.3333, 0.415], ["Si", 0.6667, 0.6667, 0.415], ["Si", 0.8333, 0.0, 0.415], ["Si", 0.6667, 0.1667, 0.415], ["Si", 0.8333, 0.5, 0.415], ["Si", 0.0, 0.8333, 0.415], ["Si", 0.0, 0.3333, 0.415], ["C", 1.0, 0.5, 0.402], ["C", 0.1667, 0.8333, 0.402], ["C", 0.0, 0.0, 0.402], ["C", 0.1667, 0.3333, 0.402], ["C", 0.3333, 0.6667, 0.402], ["C", 0.3333, 0.1667, 0.402], ["C", 0.5, 0.5, 0.402], ["C", 0.6667, 0.8333, 0.402], ["C", 0.5, 1.0, 0.402], ["C", 0.6667, 0.3333, 0.402], ["C", 0.8333, 0.6667, 0.402], ["C", 0.8333, 0.1667, 0.402], ["Si", 1.0, 0.5, 0.3624], ["Si", 0.1667, 0.8333, 0.3624], ["Si", 0.0, 0.0, 0.3624], ["Si", 0.1667, 0.3333, 0.3624], ["Si", 0.3333, 0.6667, 0.3624], ["Si", 0.3333, 0.1667, 0.3624], ["Si", 0.5, 0.5, 0.3624], ["Si", 0.6667, 0.8333, 0.3624], ["Si", 0.5, 1.0, 0.3624], ["Si", 0.6667, 0.3333, 0.3624], ["Si", 0.8333, 0.6667, 0.3624], ["Si", 0.8333, 0.1667, 0.3624], ["C", 0.1667, 0.6667, 0.3492], ["C", 0.3333, 0.0, 0.3492], ["C", 0.1667, 0.1667, 0.3492], ["C", 0.3333, 0.5, 0.3492], ["C", 0.5, 0.8333, 0.3492], ["C", 0.5, 0.3333, 0.3492], ["C", 0.6667, 0.6667, 0.3492], ["C", 0.8333, 0.0, 0.3492], ["C", 0.6667, 0.1667, 0.3492], ["C", 0.8333, 0.5, 0.3492], ["C", 0.0, 0.8333, 0.3492], ["C", 0.0, 0.3333, 0.3492], ["H", 0.1667, 0.6667, 0.3268], ["H", 0.3333, 0.0, 0.3268], ["H", 0.1667, 0.1667, 0.3268], ["H", 0.3333, 0.5, 0.3268], ["H", 0.5, 0.8333, 0.3268], ["H", 0.5, 0.3333, 0.3268], ["H", 0.6667, 0.6667, 0.3268], ["H", 0.8333, 0.0, 0.3268], ["H", 0.6667, 0.1667, 0.3268], ["H", 0.8333, 0.5, 0.3268], ["H", 0.0, 0.8333, 0.3268], ["H", 0.0, 0.3333, 0.3268], ["Si", 0.001, 0.504, 0.0084], ["Si", 0.1668, 0.8334, 0.0001], ["Si", 0.992, 0.0051, 0.9991], ["Si", 0.1668, 0.3322, 0.0101], ["Si", 0.3262, 0.6563, 0.9994], ["Si", 0.3265, 0.1689, 0.996], ["Si", 0.5028, 0.4984, 0.9969], ["Si", 0.6669, 0.8312, 0.9997], ["Si", 0.4978, 0.9998, 0.998], ["Si", 0.658, 0.3267, 0.9993], ["Si", 0.8345, 0.6725, 0.9942], ["Si", 0.8322, 0.1727, 0.9997], ["C", 0.1679, 0.6684, 0.0146], ["C", 0.3328, 0.0028, 0.0117], ["C", 0.1622, 0.1638, 0.014], ["C", 0.3356, 0.4983, 0.0139], ["C", 0.4949, 0.8289, 0.0113], ["C", 0.4958, 0.3316, 0.0123], ["C", 0.6676, 0.6651, 0.012], ["C", 0.8287, 0.0034, 0.0134], ["C", 0.6638, 0.1651, 0.0132], ["C", 0.8308, 0.5003, 0.0111], ["C", 0.9987, 0.8365, 0.0113], ["C", 0.9999, 0.3355, 0.0145], ["Si", 0.1678, 0.6682, 0.0538], ["Si", 0.3341, 0.0019, 0.0514], ["Si", 0.1668, 0.1651, 0.0534], ["Si", 0.3357, 0.5004, 0.0535], ["Si", 0.499, 0.8328, 0.0515], ["Si", 0.4988, 0.3322, 0.0515], ["Si", 0.6676, 0.666, 0.0514], ["Si", 0.8315, 0.9998, 0.0524], ["Si", 0.6646, 0.1647, 0.0522], ["Si", 0.8323, 0.5009, 0.0525], ["Si", 0.9985, 0.834, 0.0513], ["Si", 0.999, 0.3327, 0.0547], ["C", 0.1667, 0.5, 0.0657], ["C", 0.3333, 0.8333, 0.0657], ["C", 0.1667, 1.0, 0.0657], ["C", 0.3333, 0.3333, 0.0657], ["C", 0.5, 0.6667, 0.0657], ["C", 0.5, 0.1667, 0.0657], ["C", 0.6667, 0.5, 0.0657], ["C", 0.8333, 0.8333, 0.0657], ["C", 0.6667, 1.0, 0.0657], ["C", 0.8333, 0.3333, 0.0657], ["C", 0.0, 0.6667, 0.0657], ["C", 0.0, 0.1667, 0.0657], ["Si", 0.1667, 0.5, 0.1053], ["Si", 0.3333, 0.8333, 0.1053], ["Si", 0.1667, 1.0, 0.1053], ["Si", 0.3333, 0.3333, 0.1053], ["Si", 0.5, 0.6667, 0.1053], ["Si", 0.5, 0.1667, 0.1053], ["Si", 0.6667, 0.5, 0.1053], ["Si", 0.8333, 0.8333, 0.1053], ["Si", 0.6667, 1.0, 0.1053], ["Si", 0.8333, 0.3333, 0.1053], ["Si", 0.0, 0.6667, 0.1053], ["Si", 0.0, 0.1667, 0.1053], ["C", 0.1667, 0.6667, 0.1185], ["C", 0.3333, 0.0, 0.1185], ["C", 0.1667, 0.1667, 0.1185], ["C", 0.3333, 0.5, 0.1185], ["C", 0.5, 0.8333, 0.1185], ["C", 0.5, 0.3333, 0.1185], ["C", 0.6667, 0.6667, 0.1185], ["C", 0.8333, 0.0, 0.1185], ["C", 0.6667, 0.1667, 0.1185], ["C", 0.8333, 0.5, 0.1185], ["C", 0.0, 0.8333, 0.1185], ["C", 0.0, 0.3333, 0.1185], ["Si", 0.1667, 0.6667, 0.1579], ["Si", 0.3333, 0.0, 0.1579], ["Si", 0.1667, 0.1667, 0.1579], ["Si", 0.3333, 0.5, 0.1579], ["Si", 0.5, 0.8333, 0.1579], ["Si", 0.5, 0.3333, 0.1579], ["Si", 0.6667, 0.6667, 0.1579], ["Si", 0.8333, 0.0, 0.1579], ["Si", 0.6667, 0.1667, 0.1579], ["Si", 0.8333, 0.5, 0.1579], ["Si", 0.0, 0.8333, 0.1579], ["Si", 0.0, 0.3333, 0.1579], ["C", 1.0, 0.5, 0.171], ["C", 0.1667, 0.8333, 0.171], ["C", 0.0, 0.0, 0.171], ["C", 0.1667, 0.3333, 0.171], ["C", 0.3333, 0.6667, 0.171], ["C", 0.3333, 0.1667, 0.171], ["C", 0.5, 0.5, 0.171], ["C", 0.6667, 0.8333, 0.171], ["C", 0.5, 1.0, 0.171], ["C", 0.6667, 0.3333, 0.171], ["C", 0.8333, 0.6667, 0.171], ["C", 0.8333, 0.1667, 0.171], ["Si", 1.0, 0.5, 0.2106], ["Si", 0.1667, 0.8333, 0.2106], ["Si", 0.0, 0.0, 0.2106], ["Si", 0.1667, 0.3333, 0.2106], ["Si", 0.3333, 0.6667, 0.2106], ["Si", 0.3333, 0.1667, 0.2106], ["Si", 0.5, 0.5, 0.2106], ["Si", 0.6667, 0.8333, 0.2106], ["Si", 0.5, 1.0, 0.2106], ["Si", 0.6667, 0.3333, 0.2106], ["Si", 0.8333, 0.6667, 0.2106], ["Si", 0.8333, 0.1667, 0.2106], ["C", 0.1667, 0.6667, 0.2237], ["C", 0.3333, 0.0, 0.2237], ["C", 0.1667, 0.1667, 0.2237], ["C", 0.3333, 0.5, 0.2237], ["C", 0.5, 0.8333, 0.2237], ["C", 0.5, 0.3333, 0.2237], ["C", 0.6667, 0.6667, 0.2237], ["C", 0.8333, 0.0, 0.2237], ["C", 0.6667, 0.1667, 0.2237], ["C", 0.8333, 0.5, 0.2237], ["C", 0.0, 0.8333, 0.2237], ["C", 0.0, 0.3333, 0.2237], ["H", 0.1667, 0.6667, 0.2461], ["H", 0.3333, 0.0, 0.2461], ["H", 0.1667, 0.1667, 0.2461], ["H", 0.3333, 0.5, 0.2461], ["H", 0.5, 0.8333, 0.2461], ["H", 0.5, 0.3333, 0.2461], ["H", 0.6667, 0.6667, 0.2461], ["H", 0.8333, 0.0, 0.2461], ["H", 0.6667, 0.1667, 0.2461], ["H", 0.8333, 0.5, 0.2461], ["H", 0.0, 0.8333, 0.2461], ["H", 0.0, 0.3333, 0.2461], ["N", 0.3413, 0.2048, 0.7675], ["N", 0.3858, 0.5343, 0.7417], ["Y", 0.9171, 0.9151, 0.7109], ["Y", 0.3415, 0.8421, 0.6362], ["O", 0.2595, 0.6467, 0.6603], ["Y", 0.7927, 0.914, 0.8045], ["O", 0.7197, 0.3592, 0.9129], ["O", 0.912, 0.4678, 0.7675], ["N", 0.2244, 0.7593, 0.7717], ["N", 0.3218, 0.7875, 0.8753], ["O", 0.1986, 0.8908, 0.6635], ["Y", 0.368, 0.0072, 0.7636], ["O", 0.7782, 0.2203, 0.7228], ["O", 0.8275, 0.156, 0.6075], ["Y", 0.5792, 0.0134, 0.7081], ["O", 0.8533, 0.2097, 0.9666], ["O", 0.6658, 0.8342, 0.6095], ["N", 0.5299, 0.5971, 0.6634], ["O", 0.8256, 0.6682, 0.6082], ["N", 0.4347, 0.1999, 0.8839], ["Y", 0.3449, 0.5725, 0.6967], ["Y", 0.6351, 0.659, 0.9342], ["O", 0.2872, 0.6093, 0.967], ["Y", 0.9996, 0.1708, 0.6355], ["Y", 0.6489, 0.6284, 0.8427], ["O", 0.578, 0.0144, 0.7636], ["N", 0.9366, 0.368, 0.859], ["O", 0.4819, 0.4242, 0.8291], ["Y", 0.718, 0.2465, 0.8772], ["O", 0.898, 0.1485, 0.7927], ["Y", 0.2601, 0.3769, 0.9477], ["N", 0.2964, 0.174, 0.9612], ["O", 0.4934, 0.4773, 0.6071], ["O", 0.085, 0.5793, 0.9234], ["O", 0.649, 0.3299, 0.6068], ["Y", 0.6651, 0.8308, 0.6543], ["Y", 0.1609, 0.5295, 0.7557], ["O", 0.3486, 0.6847, 0.6064], ["O", 0.6853, 0.8361, 0.9662], ["Y", 0.5557, 0.8292, 0.8812], ["Y", 0.9292, 0.0399, 0.8763], ["O", 0.2538, 0.4913, 0.846], ["Y", 0.1425, 0.5234, 0.8824], ["Ba", 0.34, 0.2447, 0.7111], ["O", 0.1797, 0.3375, 0.6689], ["N", 0.5885, 0.7031, 0.795], ["Y", 0.0205, 0.5046, 0.6549], ["Y", 0.4165, 0.4362, 0.7847], ["Y", 0.094, 0.9368, 0.9416], ["Y", 0.2619, 0.9723, 0.8796], ["Y", 0.5378, 0.764, 0.7508], ["Y", 0.1051, 0.1387, 0.7716], ["Y", 0.6617, 0.5035, 0.64], ["Y", 0.8701, 0.4807, 0.9433], ["Y", 0.7, 0.0166, 0.9413], ["O", 0.1161, 0.1788, 0.8502], ["Y", 0.7834, 0.2253, 0.7674], ["N", 0.1816, 0.3082, 0.6088], ["Y", 0.6778, 0.1844, 0.637], ["N", 0.0933, 0.5137, 0.7102], ["O", 0.1852, 0.3807, 0.7868], ["N", 0.4846, 0.4953, 0.9617], ["O", 0.0455, 0.9471, 0.898], ["O", 0.4051, 0.7856, 0.7145], ["O", 0.1804, 0.8561, 0.607], ["N", 0.8403, 0.6691, 0.9586], ["O", 0.567, 0.2863, 0.6607], ["O", 0.5632, 0.969, 0.6615], ["Ba", 0.3404, 0.1737, 0.6267], ["O", 0.6575, 0.3231, 0.9659], ["O", 0.6997, 0.8849, 0.7161], ["O", 0.5655, 0.6108, 0.8845], ["O", 0.9881, 0.0281, 0.9659], ["O", 0.3773, 0.0226, 0.719], ["O", 0.0176, 0.0007, 0.6082], ["O", 0.5067, 0.004, 0.9635], ["O", 0.8783, 0.2593, 0.6622], ["O", 0.8822, 0.6043, 0.6622], ["Y", 0.3031, 0.7695, 0.9338], ["O", 0.4936, 0.0224, 0.6071], ["Y", 0.3289, 0.5075, 0.6328], ["Y", 0.1968, 0.7912, 0.7056], ["N", 0.0095, 0.4998, 0.6115], ["O", 0.9782, 0.906, 0.7871], ["N", 0.7333, 0.0581, 0.896], ["Y", 0.9989, 0.7205, 0.7709], ["Ba", 0.8111, 0.4876, 0.7131], ["Ba", 0.3519, 0.7219, 0.8195], ["O", 0.2399, 0.3949, 0.9052], ["O", 0.9062, 0.9397, 0.6634], ["O", 0.3008, 0.9678, 0.9224], ["N", 0.7601, 0.8718, 0.8491], ["Y", 0.346, 0.3465, 0.8674], ["N", 0.0581, 0.1361, 0.727], ["Y", 0.9943, 0.2745, 0.7024], ["N", 0.9916, 0.7638, 0.7266], ["Y", 0.0555, 0.3153, 0.8273], ["Y", 0.4792, 0.1971, 0.9317], ["Y", 0.9977, 0.8175, 0.6377], ["O", 0.5216, 0.7915, 0.9246], ["O", 0.1694, 0.8107, 0.967]]}, "definitions": "The barrier for holes is the channel's valence edge less the insulator's, and that for electrons is the insulator's conduction edge less the channel's. By our own rule, the glass's valence edge passes over one filled level for every 20 anions, which in oxides usually puts it 0.2 to 0.7 eV under the highest, and with nitrogen can put it further. Its conduction edge passes over up to as many empty levels that are spread over fewer than ten atoms.", "run_times": ["r²SCAN and HSE06 on the channel's crystal (8 atoms): 8 s on 16 vCPUs (Intel Xeon).", "melt, quench and vibrations of the glass with PET-MAD, 6 runs (95 atoms): 1,843 to 1,919 s each on 4 vCPUs (AMD EPYC).", "r²SCAN relaxation of the glass in the DFT code, 6 runs (95 atoms): 314 to 1,326 s each on 16 vCPUs (Intel Xeon).", "levels of the glass in the DFT code, once with HSE06 and twice with dielectric-dependent PBE0, 6 runs (95 atoms): 331 to 660 s each on 16 vCPUs (Intel Xeon).", "melt and quench of the insulator on the channel with PET-MAD, 10 runs (269 atoms): 555 to 1,448 s each on 16 vCPUs (AMD EPYC, Intel Xeon).", "r²SCAN relaxation of the stack in the DFT code, 10 runs (365 atoms): 261 to 957 s each on 16 vCPUs (Intel Xeon)."]}